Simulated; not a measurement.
{"formula": "Y3Ga11", "space_group": "Immm", "property": "orbital make-up of the electronic states", "method": {"name": "r²SCAN, with Löwdin's projections of the states", "program": "our DFT code", "known_error": "In our tests on 61 crystals, our DFT code and VASP agreed within 0.05 eV on a centre and 1 point on a share nine times in ten, but another choice of orbitals often changes a share by 10 to 60% of itself, and typically moves a centre by 0.1 eV, or by 0.3 for an early metal's d and 0.7 for a metal's p."}, "notes": ["Our DFT code projects the states on free atoms' orbitals, made orthogonal by Löwdin's method, and our own script averages over energy, so counts and shares are approximate.", "A shell's centre is the mean energy of the middle 80% of its filled states, over all its element's atoms, and its marks are the means around their 10% and 90% points. Its count includes its share of the bonds, so a formally empty shell has one too.", "Energies are from the Fermi level, and states are counted down to −17 eV. A shell may have gaps between its marks, so its centre is a mean and needn't be a level. Weight in a distant band can pull a mark far out, and the centre too.", "Densities of states are of both spins, and are converged to about 5%, except beside narrow peaks and in dips. Those at the Fermi level are averaged over about 0.1 eV, so beside a steep edge they take in its tail.", "The rest of the states lies in shells that aren't named, such as most elements' outer s, or in no orbital, as between the atoms. Most metals' empty p shells aren't projected on, so their neighbours' counts and shares take in part of that weight.", "The d shell of Y is wide enough to take in part of the neighbours' states, so its weight in the filled states and at the Fermi level can be too high."], "structure": {"cell": {"a": 4.263, "b": 9.779, "c": 12.695}, "sites": [["Y", "2a", 0, 0, 0], ["Y", "4i", 0, 0, 0.3229], ["Ga", "2d", 0.5, 0, 0.5], ["Ga", "4h", 0, 0.2164, 0.5], ["Ga", "8l", 0, 0.2705, 0.1446], ["Ga", "8l", 0, 0.3736, 0.3351]], "relaxed_in": "r²SCAN", "starting_structure": "a calculated one from the Alexandria database"}, "values": {"filled_shells": {"Y 4d": {"electrons_per_atom": 2.2, "centre_eV": -2.84, "lower_mark_eV": -7.7, "upper_mark_eV": -0.6}, "Ga 4s": {"electrons_per_atom": 1.0, "centre_eV": -6.91, "lower_mark_eV": -10.7, "upper_mark_eV": -1.9}, "Ga 4p": {"electrons_per_atom": 2.1, "centre_eV": -4.17, "lower_mark_eV": -9.1, "upper_mark_eV": -1.2}}, "states_at_the_fermi_level_per_eV_per_atom": 0.25, "mean_states_per_eV_per_atom_in_ranges_from_the_fermi_level": {"−1.5 to 0 eV": 0.3, "−0.3 to 0 eV": 0.24, "0 to 0.3 eV": 0.28, "0 to 1.5 eV": 0.49}, "shares_at_the_fermi_level_percent": {"Ga 4p": 48, "Y 4d": 28, "Ga 4s": 20, "the rest": 4}, "states_at_the_fermi_level_per_eV_per_atom_of_its_element": {"Y 4d": 0.32, "Ga 4s": 0.062, "Ga 4p": 0.15}}, "ground_state": {"method": "r²SCAN", "program": "our DFT code", "energy_above_hull_meV_per_atom": 43, "magnetic_order": "none"}, "notes_on_the_results": {"notes": ["Within 1.5 eV of the Fermi level the density of states, per eV and atom and averaged over about 0.1 eV, is highest (0.61) at +1.05 eV. Within 1.5 eV of the Fermi level it is lowest (0.23) at −0.05 eV."]}, "run_times": {"this_property": ["Our DFT code, r²SCAN single point with density of states (14 atoms, 9×9×9 k-mesh, 17×17×17 k-mesh for the density of states): 2.0 min on 16 vCPUs (AMD EPYC)."]}}